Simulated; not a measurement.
{"formula": "Cs2SrCaI6", "space_group": "Fm-3m", "property": "electric field gradients and quadrupole couplings", "method": {"name": "r²SCAN+rVV10", "program": "dft", "known_error": "In our tests on 74 crystals, 83 quadrupole couplings of various elements lay typically 10% from the measured ones, and within 25% four times in five, though small ones can be far off."}, "notes": ["The gradients are for atoms at rest. Vzz is the tensor's principal value of largest size. A coupling is the size of eQVzz/h, for the isotope's tabulated quadrupole moment Q (Stone, IAEA, INDC(NDS)-0833, 2021).", "Spin–orbit coupling is left out, which can move the gradients at and beside I. In our tests it moved some heavy elements' by next to nothing, and Bi's in Bi₂Se₃ by over half.", "The remaining notes are on the crystal's structure and ground state.", "The gap of a halide in r²SCAN+rVV10 is typically 25 to 35% too narrow, by our tests.", "With spin–orbit coupling a gap in r²SCAN+rVV10 is usually too narrow, so it needn't be nearer the real one than the gap without."], "structure": {"cell": {"a": 12.461}, "sites": [["Cs", "8c", 0.25, 0.25, 0.25], ["Sr", "4a", 0, 0, 0], ["Ca", "4b", 0.5, 0.5, 0.5], ["I", "24e", 0.2549, 0, 0]], "relaxed_in": "r²SCAN+rVV10", "starting_structure": "a calculated one from the Alexandria database"}, "values": {"sites": {"Cs": {"Vzz_1e21_V_per_m2": 0.0}, "Sr": {"Vzz_1e21_V_per_m2": 0.0}, "Ca": {"Vzz_1e21_V_per_m2": 0.0}, "I": {"Vzz_1e21_V_per_m2": 9.89, "asymmetry": 0.0, "Vzz_axis": "along ⟨100⟩ (along its bonds to Ca and Sr)", "isotope": "127I", "quadrupole_coupling_size_MHz": 165, "highest_NQR_line_MHz": 49.4}}}, "ground_state": {"method": "r²SCAN+rVV10", "program": "dft", "energy_above_hull_meV_per_atom": 43, "magnetic_order": "none"}, "notes_on_the_results": {"notes": ["Among the atoms of I, Vzz lies along 3 different directions.", "By Löwdin's projections, I's p orbital along the axis of Vzz holds 1.76 electrons, and the two across it 1.84 each on average. These counts move charge from anions to cations, so they compare only between sites with like neighbours, and to about 0.03 electron. In our tests an imbalance of under 0.2 electron followed the gradient poorly."]}, "run_times": {"this_property": ["r²SCAN+rVV10 single point with electric field gradients (10 atoms, 5×5×5 k-mesh): 20 s on 4 vCPUs (Intel Xeon).", "r²SCAN+rVV10 single point (10 atoms, 5×5×5 k-mesh): 26 s on 4 vCPUs (Intel Xeon).", "Together these used 3.1 vCPU-minutes."]}}